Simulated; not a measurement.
{"formula": "Pd12Cu3Ga", "space_group": "P4/mmm", "property": "plasma frequency and Fermi velocity", "method": {"name": "r²SCAN", "program": "The DFT code and BoltzTraP2 26.3.1", "known_error": "In our tests on 28 metals, its plasma frequencies missed the measured ones by 13% in the median and were mostly too high, most of all in the magnets Fe and FeSn, at 1.7 and 2.6 times the measured."}, "notes": ["BoltzTraP2 interpolated the bands from 10710 irreducible k-points. The sums over the Fermi surface are at 300 K, without spin–orbit coupling. The plasma frequency is Drude's, unscreened. All electrons are taken to have one mean free path λ, which isn't calculated. Correlations that make electrons heavier are left out."], "values": {"plasma_frequency_eV": 5.17, "rms_fermi_velocity_1e5_m_per_s": 3.68, "resistivity_times_mean_free_path_1e-16_ohm_m2": 8.21, "lowest_plasma_frequency_eV": 5.1, "highest_plasma_frequency_eV": 5.2, "resistivity_times_mean_free_path_along_best_axis_1e-16_ohm_m2": 8.06, "resistivity_times_mean_free_path_along_worst_axis_1e-16_ohm_m2": 8.54}, "structure": {"cell": {"a": 3.859, "c": 15.317}, "sites": [["Pd", "1a", 0, 0, 0], ["Pd", "1b", 0, 0, 0.5], ["Pd", "2g", 0, 0, 0.2483], ["Pd", "4i", 0, 0.5, 0.1241], ["Pd", "4i", 0, 0.5, 0.3738], ["Cu", "1c", 0.5, 0.5, 0], ["Cu", "2h", 0.5, 0.5, 0.249], ["Ga", "1d", 0.5, 0.5, 0.5]], "relaxed_in": "r²SCAN", "starting_structure": "a calculated one from the Alexandria database"}, "ground_state": {"method": "r²SCAN", "program": "dft", "energy_above_hull_meV_per_atom": 27, "magnetic_order": "none"}, "notes_on_the_results": {"notes": ["The plasma frequency is 5.20 eV in the ab plane and 5.10 along c, with a root mean square of 5.17. On their own k-mesh, these sums have 1.08 states per eV and atom at the Fermi level.", "The resistivity times λ is 8.06 × 10⁻¹⁶ Ω m² in the ab plane and 8.54 along c, with a harmonic mean of 8.21."]}, "run_times": {"this_property": ["r²SCAN single point with band energies, 42 runs (16 atoms, 196 k-points): from 15 s (bands at 45 k-points) to 78 s (bands at 487 k-points) on 16 vCPUs, summing to 32 min.", "BoltzTraP2, band interpolation and Boltzmann transport, 5 runs (16 atoms): from 5 s (11 bands, 45 irreducible k-points) to 33 s (12 bands, 1,530 irreducible k-points) on 4 vCPUs (AMD EPYC), summing to 60 s.", "BoltzTraP2, band interpolation and Boltzmann transport, 2 runs (16 atoms, 12 bands): 77 s (3,900 irreducible k-points) and 10 min (10,710 irreducible k-points) on 32 vCPUs.", "Together these used 15 vCPU-hours."]}}